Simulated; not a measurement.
{"formula": "InP", "crystal": "InP", "space_group": "F-43m", "property": "the lattice thermal conductivity of a pure crystal", "method": {"programs": "VASP 6.6.1 for the forces, phono3py 4.13 for three-phonon scattering and the Boltzmann equation, FourPhonon 1.3 for four-phonon scattering, and our own scripts for the sum over the three lowest branches, isotope scattering (by Tamura's formula), relaxations and force constants", "steps": ["The pure crystal was relaxed in each method, at 0 K and with no thermal expansion. HSE06's was relaxed in r²SCAN with the hybrid's change in the forces and stress added, as found in a supercell of 64 atoms.", "Its harmonic force constants come from moving each atom by ±0.02 Å, in r²SCAN in a supercell of 216 atoms. HSE06's and PBEsol's are those, plus the method's own difference from r²SCAN in 64 atoms. Each supercell has one k-point, away from Γ, and a cutoff of 420 eV. The host's In has its d shell in the PAW core. The dipoles' long-range part has VASP's Born charges in PBEsol, and the electronic permittivity in r²SCAN from our DFT code. It's multiplied by 1.01 in HSE06 and 0.87 in PBEsol, as fitted to their distant force constants.", "Its third- and fourth-order constants were fitted to the forces in small, randomly shaken supercells, in r²SCAN and in PBEsol. HSE06 has no fit of its own. It takes r²SCAN's, with the third order multiplied by 1.04, the ratio of the two methods' cubic forces in one shaken supercell.", "The conductivity is the lattice's alone, with three-phonon, four-phonon and natural isotope scattering, and is a mean over directions unless one is named. Relaxation times were summed over a mesh of 29,791 wavevectors, except in the three lowest branches, which our own script summed over 6,000 distinct ones that crowd towards Γ. There the three- and four-phonon rates are interpolated, with the three-phonon ones near Γ calculated on meshes two and four times as fine. For longer waves than were calculated, both are taken to fall as the square of the frequency. What the full solution of the Boltzmann equation adds to the relaxation times' result was taken from a mesh of 9,261 wavevectors, and the tunnelling between branches was added."], "known_error": "Against measurements on 12 pure diamond, zincblende and wurtzite crystals at 300 K, the conductivity is typically off by 6% in r²SCAN, 7% in HSE06 and 8% in PBEsol, and ten are within 20% in every method. CdTe and ZnTe are 22 to 64% too high, though those samples conduct about a quarter less than handbooks give. No oxide, and no other structure, was among them. "}, "results": {"r²SCAN": {"mean_conductivity_W_per_m_K": {"200 K": 114, "300 K": 63.4, "400 K": 41.8, "600 K": 23.1}, "at_300_K_W_per_m_K": {"with no isotope scattering": 64.1, "with boundaries that limit free paths to 20 nm": 5.05, "with boundaries that limit free paths to 100 nm": 14.2, "with boundaries that limit free paths to 1000 nm": 36.9}, "below_which_10_50_and_90_percent_of_the_heat_is_carried_by_relaxation_times_at_300_K": {"frequency_THz": [0.49, 1.5, 2.7], "free_path_nm": [64, 620, 4200]}, "highest_phonon_THz": 10.4, "the_three_speeds_of_sound_averaged_over_directions_km_per_s": [2.57, 3.0, 5.02]}, "HSE06": {"mean_conductivity_W_per_m_K": {"200 K": 124, "300 K": 70.2, "400 K": 46.4, "600 K": 26.5}, "at_300_K_W_per_m_K": {"with no isotope scattering": 70.9, "with boundaries that limit free paths to 20 nm": 5.17, "with boundaries that limit free paths to 100 nm": 14.8, "with boundaries that limit free paths to 1000 nm": 39.8}, "below_which_10_50_and_90_percent_of_the_heat_is_carried_by_relaxation_times_at_300_K": {"frequency_THz": [0.52, 1.6, 2.8], "free_path_nm": [72, 690, 4600]}, "highest_phonon_THz": 10.6, "the_three_speeds_of_sound_averaged_over_directions_km_per_s": [2.65, 3.07, 5.09]}, "PBEsol": {"mean_conductivity_W_per_m_K": {"200 K": 97.6, "300 K": 52.4, "400 K": 34.2, "600 K": 18.5}, "at_300_K_W_per_m_K": {"with no isotope scattering": 53.0, "with boundaries that limit free paths to 20 nm": 4.65, "with boundaries that limit free paths to 100 nm": 12.4, "with boundaries that limit free paths to 1000 nm": 30.6}, "below_which_10_50_and_90_percent_of_the_heat_is_carried_by_relaxation_times_at_300_K": {"frequency_THz": [0.41, 1.4, 2.5], "free_path_nm": [53, 630, 4100]}, "highest_phonon_THz": 10.2, "the_three_speeds_of_sound_averaged_over_directions_km_per_s": [2.43, 2.86, 4.87]}}, "agreement": "Beside r²SCAN's mean conductivity at 300 K, HSE06's is 11% higher and PBEsol's is 17% lower. Both take part of their force constants from r²SCAN, so the three aren't independent.", "structure": {"cell_in_Å": {"r²SCAN": {"a": 5.947}, "HSE06": {"a": 5.922}, "PBEsol": {"a": 5.932}}, "sites_in_r²SCAN": [["In", "4a", 0.0, 0.0, 0.0], ["P", "4c", 0.25, 0.25, 0.25]], "starting_structure": "a measured one from the Crystallography Open Database"}, "run_times": ["r²SCAN relaxation of the host in VASP (2 atoms): 113 s on 16 vCPUs (AMD EPYC).", "r²SCAN single point of the host's supercell in VASP, 10 runs (64 to 216 atoms): 35 to 492 s each on 32 vCPUs (AMD EPYC, Intel Xeon).", "r²SCAN force constants of the host in VASP, 2 runs (216 atoms): 1,444 to 1,562 s each on 32 vCPUs (AMD EPYC).", "the choice of shaken supercells: 2 s on 4 vCPUs (AMD EPYC).", "r²SCAN forces in a shaken supercell of the host in VASP, 38 runs (16 to 32 atoms): 57 to 652 s each on 16 vCPUs (AMD EPYC, Intel Xeon).", "PBEsol relaxation of the host in VASP (2 atoms): 42 s on 16 vCPUs (AMD EPYC).", "PBEsol Born charges of the host in VASP (2 atoms): 89 s on 32 vCPUs (Intel Xeon).", "the fit of the host's anharmonic force constants, 2 runs: 2 to 3 s each on 16 vCPUs (AMD EPYC, Intel Xeon).", "three-phonon and isotope scattering in phono3py, 3 runs: 452 to 538 s each on 16 vCPUs (AMD EPYC, Intel Xeon).", "four-phonon scattering in FourPhonon, 12 runs: 13 to 26 s each on 16 vCPUs (AMD EPYC, Intel Xeon).", "three-phonon scattering near Γ, on finer meshes, in phono3py, 21 runs: 136 to 283 s each on 16 vCPUs (AMD EPYC, Intel Xeon).", "the pure crystal's Boltzmann equation in phono3py, 3 runs: 155 to 201 s each on 16 vCPUs (AMD EPYC).", "HSE06 single point of the host's supercell in VASP, 20 runs (64 atoms): 138 to 245 s each on 32 vCPUs (AMD EPYC, Intel Xeon).", "r²SCAN relaxation of the host, with the hybrid's change in its forces and stress added, in VASP, 2 runs (2 atoms): 71 to 94 s each on 16 vCPUs (AMD EPYC).", "HSE06 force constants of the host in VASP, 2 runs (64 atoms): 594 to 610 s each on 32 vCPUs (AMD EPYC).", "r²SCAN force constants of the host in VASP, 2 runs (64 atoms): 252 to 304 s each on 16 vCPUs (AMD EPYC).", "PBEsol single point of the host's supercell in VASP, 3 runs (64 atoms): 19 to 27 s each on 32 vCPUs (AMD EPYC).", "PBEsol force constants of the host in VASP, 2 runs (64 atoms): 103 to 117 s each on 16 vCPUs (AMD EPYC).", "PBEsol forces in a shaken supercell of the host in VASP, 38 runs (16 to 32 atoms): 34 to 154 s each on 16 vCPUs (AMD EPYC, Intel Xeon)."]}